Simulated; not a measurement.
{"material": "amorphous SiO₂/largely crystalline HfO₂ with an oxide layer of 75% Sn and 25% Y", "family": "dipole layers between amorphous silica and largely crystalline hafnia", "design": {"dopant": "Sn", "codopant": "Y", "share": 25}, "added_cations_1e14_per_cm2": {"Sn": 5.44, "Y": 1.81}, "method": "Learned potentials made this structure. NEP89 quenched the two films, and PET-MAD relaxed them, and then, with every mass set to 25 u, melted the middle of the stack at 5000 K, held it at 3200 K for 4.5 ps, cooled it to 1400 K in 9 ps and then to 100 K, and relaxed it. r²SCAN at 500 eV (PAW, Γ point, dipole correction) then relaxed it for up to 12 steps, towards 0.12 eV/Å. Atoms tagged 0 stayed where the potentials put them, and those tagged 2 moved as one body. The undoped stacks' and crystalline oxides' values were calculated beforehand in the DFT code, with the same PAW files. A threshold shift is the vacuum step of a blank, which is the same stack with a layer of HfO₂, less this stack's.", "check_against_measurements": "This method missed its check: for six elements, differences between mean shifts were 0.32 V off, where 0.25 was allowed and predicting no change gives 0.44. That supports a large change's direction, and not its size. The other quantities are unchecked. No measured shift was compared for Sn. Measured with Y alone, in other stacks: −0.14 V for 0.1 nm of its oxide, and −0.22 V for 0.7 nm (Zheng et al., IEEE Transactions on Electron Devices, 2022).", "limits": "There is no silicon channel, gate metal or fixed charge, and the layer was put at the interface by hand. The potentials have no explicit long-range electrostatics. PET-MAD's energies favour large dipoles more than r²SCAN's do, so it probably exaggerates differences between layers. The slab's free faces can set its gap. The melt's height is fixed by an assumed volume for each oxide, which the added thickness mostly repeats.", "note": "This is one small glass. Its step scatters from glass to glass by 0.6 to 1.2 V, depending on the layer, so only the mean of many is a prediction. A state's shares are as the DFT code divides it among the atoms, and another division would give other shares.", "zero_of_the_shifts": "The blank only adds HfO₂ to HfO₂, which should shift nothing, yet its vacuum step lies 0.26 ± 0.05 V from that of the stack with no layer, for an unknown cause. So the zero of these shifts is unsure by about that much, and those from the blank were mostly more negative than the measured ones. This layer's mean shift is negative from the blank and positive from the stack with no layer, so the calculation doesn't show which way it moves a threshold.", "threshold_shift_of_all_cells_V": {"mean": -0.056, "standard_error": 0.067, "cells": 123, "mean_from_the_stack_with_no_layer": 0.187}, "r2SCAN": {"vacuum_step_hafnia_less_silica_eV": -1.661, "slab_gap_eV": 2.695, "highest_filled_state_shares": {"Si": 0.02, "O": 0.95, "Hf": 0.01, "Y": 0.01, "Sn": 0.0}, "lowest_empty_state_shares": {"Si": 0.06, "O": 0.59, "Hf": 0.02, "Y": 0.0, "Sn": 0.32}, "threshold_shift_V": -0.205, "largest_force_left_eV_per_angstrom": 0.243, "dopants": {"Sn": {"effective_coordination_number": 4.62, "oxygen_bond_angstrom": 1.999, "share_of_its_oxygens_on_Si": 0.59, "share_of_its_oxygens_on_Hf": 0.27}, "Y": {"effective_coordination_number": 5.51, "oxygen_bond_angstrom": 2.24, "share_of_its_oxygens_on_Si": 0.67, "share_of_its_oxygens_on_Hf": 0.67}}, "Si_O_Si_bridges": 37, "oxygens_on_one_Si": 22, "O_O_bonds": 0}, "structure_from_the_learned_potentials": {"cell_angstrom": [10.5, 10.5, 29.0], "elements": "Si O O O O Si O Si O O O O O O O O Si O O O O Si Si O Si Si Si Si O O O O O O O O O Si O O O Si Si O O O Si O Si Si Si Si O O Si O O O O O O O Si Si O O Si Si O Si O O O O O O O Hf O O O O O O Hf Hf Hf Hf Hf Hf Hf O O Hf Hf Hf Hf Hf Hf Hf Hf Hf Hf O O O O O Hf O O O Hf O O Hf O O O O O O O O O O O O O Hf O O Hf O O O O O Hf O O O O O O O O O Y Sn O O Y Sn O O Sn O O O O O Sn Sn Sn O O", "tags": "00000110011001011111111110001000100000011011111001110100100101001111111022111212111212111222212111111221221221112122111222122212221122221112211211111111111111111111111", "positions_angstrom": [[9.438, 1.567, 7.186], [3.667, 6.087, 7.346], [10.252, 8.343, 5.566], [7.912, 2.169, 7.339], [0.241, 3.894, 8.467], [7.047, 1.717, 13.412], [2.626, 3.21, 12.805], [0.986, 3.529, 7.094], [6.335, 0.138, 7.101], [8.234, 5.925, 12.34], [4.212, 1.875, 11.083], [3.45, 8.221, 8.869], [4.907, 9.695, 5.209], [9.988, 1.143, 11.01], [9.073, 8.654, 8.065], [3.978, 3.904, 9.243], [9.226, 8.664, 14.407], [7.673, 1.968, 11.904], [0.426, 5.189, 10.794], [1.852, 7.033, 13.064], [5.32, 6.352, 9.258], [7.99, 7.518, 12.02], [9.124, 2.498, 11.405], [9.18, 8.294, 12.844], [9.954, 4.796, 9.553], [6.342, 1.71, 7.456], [2.511, 9.424, 8.279], [1.383, 8.343, 5.769], [8.58, 4.953, 15.579], [2.467, 2.821, 7.216], [5.47, 8.047, 7.149], [5.261, 2.635, 6.64], [9.584, 7.341, 15.285], [9.355, 0.16, 6.406], [1.267, 4.969, 6.42], [10.402, 2.577, 6.33], [9.43, 6.233, 8.806], [3.481, 10.419, 5.621], [10.253, 1.352, 8.58], [1.69, 10.306, 9.389], [3.389, 5.974, 10.922], [2.72, 5.62, 6.099], [2.757, 1.924, 11.82], [8.963, 3.65, 10.224], [5.907, 1.979, 9.031], [6.541, 8.036, 12.398], [4.551, 5.193, 10.118], [7.583, 8.795, 5.82], [6.082, 9.27, 6.285], [4.99, 2.85, 10.048], [4.061, 10.24, 16.808], [9.488, 7.741, 9.368], [2.229, 6.995, 5.335], [0.472, 7.959, 10.098], [9.071, 9.065, 6.476], [2.196, 9.582, 5.05], [3.217, 5.26, 14.684], [1.453, 8.596, 7.375], [3.56, 4.339, 5.433], [8.326, 7.889, 10.468], [3.37, 10.364, 7.261], [5.699, 0.861, 13.357], [4.518, 7.212, 8.158], [3.714, 2.834, 6.119], [9.806, 3.264, 12.694], [3.985, 7.893, 14.487], [2.792, 6.864, 14.396], [0.202, 6.323, 15.803], [5.617, 4.176, 10.885], [0.684, 1.047, 9.863], [7.056, 3.314, 14.048], [3.457, 1.497, 5.19], [0.271, 9.84, 21.923], [3.776, 2.066, 22.131], [5.522, 10.185, 16.133], [8.5, 2.169, 16.6], [9.009, 9.592, 17.132], [7.274, 0.594, 23.512], [5.521, 5.995, 20.047], [7.27, 9.839, 21.925], [0.363, 5.097, 14.693], [3.928, 6.118, 17.98], [2.024, 3.437, 20.26], [5.522, 7.0, 23.943], [7.415, 5.009, 19.836], [3.774, 0.592, 23.51], [9.102, 2.211, 18.533], [7.231, 10.118, 19.824], [5.582, 7.383, 18.565], [2.022, 8.431, 22.408], [9.023, 3.184, 22.427], [9.021, 4.558, 23.897], [2.024, 1.744, 23.947], [8.933, 7.875, 18.245], [5.523, 8.43, 22.407], [0.319, 10.165, 19.778], [1.943, 2.356, 18.473], [5.56, 2.259, 18.686], [7.654, 0.186, 16.271], [3.761, 4.92, 19.89], [3.728, 10.059, 19.846], [7.272, 5.85, 23.522], [3.772, 5.851, 23.521], [5.399, 8.633, 20.232], [9.022, 6.999, 23.943], [5.521, 9.805, 23.874], [7.327, 6.431, 18.296], [2.021, 4.558, 23.896], [5.524, 3.182, 22.428], [3.828, 3.51, 18.472], [1.729, 7.064, 15.722], [2.2, 8.723, 20.236], [0.272, 5.85, 23.52], [0.34, 8.669, 18.51], [3.771, 4.59, 21.942], [0.274, 0.594, 23.511], [9.025, 0.737, 19.982], [5.559, 3.476, 20.32], [3.848, 0.924, 17.974], [0.272, 4.592, 21.941], [5.522, 4.558, 23.896], [7.273, 4.592, 21.941], [7.164, 1.01, 18.28], [0.273, 2.068, 22.132], [9.026, 9.803, 23.876], [2.021, 7.0, 23.941], [0.342, 1.086, 18.222], [3.773, 7.314, 22.126], [0.272, 7.313, 22.124], [9.023, 8.429, 22.408], [9.195, 6.075, 19.852], [9.01, 3.503, 20.274], [2.025, 3.182, 22.427], [9.024, 1.742, 23.949], [7.272, 7.313, 22.125], [7.275, 2.068, 22.133], [2.114, 0.803, 19.906], [7.286, 3.638, 18.348], [0.247, 4.868, 19.856], [5.526, 1.743, 23.95], [2.024, 9.805, 23.876], [3.915, 8.934, 17.911], [8.858, 8.722, 20.15], [3.768, 9.839, 21.923], [2.81, 10.29, 15.799], [5.432, 0.723, 20.074], [6.957, 8.862, 18.249], [2.454, 0.549, 12.693], [5.662, 9.233, 13.889], [1.486, 0.326, 14.406], [7.708, 9.017, 14.912], [5.872, 5.325, 16.183], [2.025, 7.447, 18.118], [1.588, 6.685, 11.154], [10.482, 9.663, 14.612], [5.447, 2.724, 16.61], [4.163, 4.493, 16.516], [0.028, 6.3, 17.43], [0.263, 3.565, 18.33], [1.968, 5.947, 19.734], [1.738, 2.075, 10.543], [8.027, 0.962, 14.444], [7.163, 3.727, 16.164], [1.773, 3.682, 14.512], [8.728, 4.59, 13.66], [2.457, 3.447, 16.437], [0.779, 2.038, 14.904]]}, "structure_after_r2SCAN": {"cell_angstrom": [10.5, 10.5, 29.0], "elements": "Si O O O O Si O Si O O O O O O O O Si O O O O Si Si O Si Si Si Si O O O O O O O O O Si O O O Si Si O O O Si O Si Si Si Si O O Si O O O O O O O Si Si O O Si Si O Si O O O O O O O Hf O O O O O O Hf Hf Hf Hf Hf Hf Hf O O Hf Hf Hf Hf Hf Hf Hf Hf Hf Hf O O O O O Hf O O O Hf O O Hf O O O O O O O O O O O O O Hf O O Hf O O O O O Hf O O O O O O O O O Y Sn O O Y Sn O O Sn O O O O O Sn Sn Sn O O", "tags": "00000110011001011111111110001000100000011011111001110100100101001111111022111212111212111222212111111221221221112122111222122212221122221112211211111111111111111111111", "positions_angstrom": [[9.438, 1.567, 7.186], [3.667, 6.087, 7.346], [10.252, 8.343, 5.566], [7.912, 2.169, 7.339], [0.241, 3.894, 8.467], [6.901, 1.828, 13.096], [2.568, 3.301, 12.66], [0.986, 3.529, 7.094], [6.335, 0.138, 7.101], [7.904, 5.861, 11.764], [4.125, 1.896, 10.948], [3.45, 8.221, 8.869], [4.907, 9.695, 5.209], [10.049, 1.15, 11.02], [9.073, 8.654, 8.065], [4.047, 3.934, 9.13], [9.098, 8.646, 14.395], [7.636, 1.995, 11.639], [0.416, 5.237, 10.783], [1.826, 7.328, 12.803], [5.355, 6.372, 9.25], [7.909, 7.5, 11.872], [9.132, 2.494, 11.287], [9.041, 7.74, 13.062], [9.96, 4.812, 9.531], [6.342, 1.71, 7.456], [2.511, 9.424, 8.279], [1.383, 8.343, 5.769], [8.364, 5.285, 15.044], [2.467, 2.821, 7.216], [5.47, 8.047, 7.149], [5.261, 2.635, 6.64], [9.564, 7.614, 15.639], [9.355, 0.16, 6.406], [1.267, 4.969, 6.42], [10.402, 2.577, 6.33], [9.43, 6.233, 8.806], [3.481, 10.419, 5.621], [10.253, 1.352, 8.58], [1.726, 10.332, 9.394], [3.424, 5.903, 10.896], [2.72, 5.62, 6.099], [2.68, 2.022, 11.667], [8.963, 3.654, 10.135], [5.915, 1.946, 9.021], [6.521, 8.184, 12.194], [4.605, 5.177, 10.071], [7.583, 8.795, 5.82], [6.082, 9.27, 6.285], [4.982, 2.851, 9.976], [3.94, 10.545, 16.437], [9.554, 7.759, 9.324], [2.229, 6.995, 5.335], [0.577, 7.97, 9.926], [9.071, 9.065, 6.476], [2.196, 9.582, 5.05], [3.075, 5.492, 14.375], [1.453, 8.596, 7.375], [3.56, 4.339, 5.433], [8.505, 8.089, 10.49], [3.37, 10.364, 7.261], [5.545, 1.007, 13.012], [4.518, 7.212, 8.158], [3.714, 2.834, 6.119], [9.734, 3.338, 12.581], [3.97, 8.096, 14.241], [2.743, 7.112, 14.131], [0.289, 6.505, 15.672], [5.624, 4.133, 10.85], [0.709, 1.065, 9.829], [6.897, 3.426, 13.682], [3.457, 1.497, 5.19], [0.192, 10.255, 21.479], [3.697, 2.481, 21.687], [5.388, 10.507, 15.753], [8.374, 2.492, 16.18], [8.979, 10.093, 16.894], [7.196, 1.008, 23.068], [5.46, 6.392, 19.628], [7.191, 10.254, 21.48], [0.299, 5.353, 14.52], [3.864, 6.444, 17.572], [1.939, 3.828, 19.807], [5.443, 7.415, 23.498], [7.352, 5.387, 19.389], [3.695, 1.007, 23.066], [9.034, 2.544, 18.107], [7.142, 10.498, 19.409], [5.496, 7.742, 18.135], [1.944, 8.846, 21.963], [8.944, 3.599, 21.983], [8.942, 4.973, 23.452], [1.945, 2.158, 23.503], [8.791, 8.265, 17.806], [5.444, 8.845, 21.963], [0.209, 10.474, 19.309], [1.857, 2.668, 18.066], [5.463, 2.631, 18.286], [7.517, 0.469, 15.985], [3.696, 5.292, 19.468], [3.651, 10.457, 19.432], [7.193, 6.265, 23.078], [3.693, 6.266, 23.077], [5.356, 9.033, 19.801], [8.943, 7.414, 23.498], [5.442, 10.22, 23.43], [7.226, 6.804, 17.831], [1.942, 4.973, 23.452], [5.445, 3.597, 21.984], [3.747, 3.862, 18.06], [1.68, 7.406, 15.415], [2.108, 9.124, 19.796], [0.193, 6.264, 23.076], [0.225, 8.877, 18.115], [3.692, 5.005, 21.498], [0.195, 1.008, 23.066], [8.94, 1.113, 19.571], [5.486, 3.877, 19.886], [3.747, 1.257, 17.564], [0.193, 5.006, 21.497], [5.443, 4.973, 23.452], [7.194, 5.007, 21.497], [7.049, 1.387, 17.895], [0.194, 2.484, 21.688], [8.947, 10.218, 23.431], [1.942, 7.414, 23.496], [0.278, 1.376, 17.799], [3.694, 7.729, 21.681], [0.193, 7.728, 21.68], [8.944, 8.844, 21.963], [9.124, 6.463, 19.332], [8.928, 3.907, 19.813], [1.946, 3.597, 21.983], [8.945, 2.157, 23.505], [7.193, 7.728, 21.68], [7.196, 2.483, 21.689], [2.022, 1.163, 19.508], [7.182, 4.007, 17.91], [0.217, 5.269, 19.319], [5.447, 2.158, 23.505], [1.945, 10.22, 23.432], [3.863, 9.27, 17.553], [8.755, 9.111, 19.726], [3.689, 10.254, 21.478], [2.651, 10.475, 15.49], [5.336, 1.126, 19.682], [6.863, 9.257, 17.782], [2.278, 0.642, 12.478], [5.609, 9.413, 13.626], [1.258, 0.449, 14.152], [7.607, 9.105, 14.827], [5.746, 5.604, 15.751], [2.025, 7.812, 17.83], [1.663, 6.711, 10.972], [10.308, 9.694, 14.203], [5.326, 3.012, 16.2], [4.05, 4.764, 16.11], [0.426, 6.23, 17.256], [0.167, 3.816, 17.912], [1.955, 6.352, 19.47], [1.695, 2.225, 10.374], [7.863, 1.035, 14.11], [7.031, 4.028, 15.765], [1.558, 3.836, 14.248], [8.467, 4.712, 13.205], [2.382, 3.623, 16.075], [0.607, 2.168, 14.694]]}, "run_times": ["melt and quench of 2 cells with the learned potential PET-MAD, 64 runs (167 atoms): 2,192 to 5,399 s each on 4 vCPUs (AMD EPYC, Intel Xeon).", "r²SCAN relaxation, 127 runs (167 atoms): 117 to 1,279 s each on 16 vCPUs (AMD EPYC, Intel Xeon).", "HSE06 single point, 4 runs (167 atoms): 496 to 995 s each on 16 vCPUs (AMD EPYC, Intel Xeon)."]}